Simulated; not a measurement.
{"material": "amorphous Al₅₀Ca₃₄B₁₆ oxynitride with 38% N", "nominal_atomic_percent": {"Al": 23.61, "B": 7.56, "Ca": 16.06, "N": 20.06, "O": 32.72}, "how_its_cells_were_made": "The learned potential PET-MAD-S 1.6 cooled 6 melts of about 100 atoms (starting temperature 3600 to 3900 K) at 99 to 110 K/ps, with its pressure corrected to DFT's, to 45% of their starting temperature, and then to 300 K in a few ps. VASP, in r²SCAN+rVV10 without spin, then relaxed each glass's atoms and volume at 0 K. Springs kept the hot anions from pairing. So fast a quench leaves more disorder than a real glass has, and the composition may really crystallise or unmix.", "caution": "Some of these results are doubtful; see the notes after them.", "cell": "Number 1 of 6. One cell's values scatter about the glass's.", "atoms_in_the_cell": {"Al": 24, "B": 8, "Ca": 16, "N": 20, "O": 34}, "structure": {"method": "A learned potential's quench, last relaxed in r²SCAN+rVV10 by our DFT code.", "cubic_cell_side_angstrom": 10.972, "positions_angstrom": {"Al": [[10.65, 3.43, 0.14], [10.24, 2.75, 6.96], [1.96, 3.86, 6.2], [9.3, 4.72, 9.09], [8.15, 5.12, 0.58], [2.66, 7.2, 7.09], [10.56, 5.86, 6.61], [7.08, 4.72, 2.84], [1.83, 2.28, 1.44], [7.84, 9.98, 9.6], [5.38, 9.23, 0.51], [10.93, 9.44, 10.24], [9.73, 0.85, 9.48], [5.18, 10.48, 5.05], [4.46, 5.52, 7.93], [3.4, 3.46, 3.71], [8.97, 7.36, 8.9], [2.77, 9.52, 9.6], [8.82, 1.64, 4.67], [2.28, 8.27, 1.26], [2.37, 9.15, 4.63], [4.3, 2.34, 6.53], [6.12, 2.44, 4.15], [1.85, 5.41, 2.2]], "B": [[1.29, 1.02, 10.36], [8.79, 10.58, 3.91], [4.55, 10.97, 7.48], [10.67, 6.59, 4.1], [5.16, 3.38, 9.21], [6.17, 6.77, 1.36], [0.74, 7.88, 8.25], [5.95, 0.29, 2.48]], "Ca": [[10.5, 10.44, 1.85], [7.22, 7.98, 3.8], [7.31, 1.78, 7.34], [0.01, 6.52, 0.21], [3.3, 10.91, 2.22], [7.45, 1.82, 0.55], [10.57, 4.01, 3.56], [5.83, 8.29, 7.65], [4.58, 0.75, 10.21], [1.9, 3.43, 9.11], [4.55, 6.04, 4.87], [1.44, 1.16, 4.63], [7.63, 5.0, 6.1], [4.56, 4.03, 0.98], [9.9, 9.06, 5.87], [1.52, 0.15, 7.49]], "N": [[2.53, 2.29, 7.02], [4.66, 3.2, 4.97], [3.53, 9.27, 0.26], [6.01, 8.02, 1.72], [9.38, 10.28, 10.58], [1.27, 10.65, 9.76], [0.89, 3.9, 1.49], [0.53, 6.21, 3.17], [5.27, 0.65, 6.55], [0.3, 4.24, 6.8], [8.71, 6.17, 10.23], [6.41, 5.46, 1.16], [5.73, 0.05, 1.2], [2.52, 1.71, 10.76], [9.8, 6.7, 5.13], [7.63, 2.85, 5.11], [0.02, 1.76, 10.51], [6.01, 0.56, 3.77], [3.86, 10.36, 8.38], [10.67, 8.02, 9.12]], "O": [[6.2, 9.48, 9.95], [0.83, 7.0, 7.16], [4.27, 4.44, 9.37], [3.94, 7.14, 8.32], [8.95, 0.74, 3.09], [1.18, 0.92, 2.42], [3.4, 2.4, 2.32], [0.6, 8.69, 0.74], [9.08, 9.33, 3.51], [2.23, 6.54, 0.91], [7.86, 0.81, 9.27], [6.35, 3.14, 2.49], [8.09, 8.75, 8.26], [8.75, 4.83, 2.26], [8.61, 10.89, 5.25], [3.05, 7.8, 5.52], [0.96, 9.92, 5.45], [1.94, 8.57, 8.27], [5.67, 2.76, 10.31], [3.46, 10.57, 4.59], [5.39, 2.96, 7.92], [5.85, 5.92, 7.0], [3.04, 5.29, 6.77], [8.83, 3.57, 10.88], [10.33, 1.16, 7.8], [0.0, 4.59, 9.77], [6.67, 5.8, 4.13], [10.39, 2.14, 5.22], [9.18, 6.03, 7.71], [5.9, 8.92, 5.37], [8.82, 3.45, 7.89], [2.31, 8.9, 2.89], [3.46, 5.05, 2.91], [1.81, 3.5, 4.46]]}}, "density": {"method": "The volume that VASP's r²SCAN+rVV10 gave after the learned potential's quench.", "known_error": "It was 4% from the measured density (root mean square) in 45 oxide glasses and dense films.", "g_per_cm3": 2.76}, "thermal_conductivity": {"method": "Calculated by the harmonic theory of Allen and Feldman, in r²SCAN+rVV10 without spin, by our plane-wave PAW DFT code. That relaxed the cell's atoms again at its volume, to 0.003 eV/Å, and found its force constants by perturbation theory, at 500 eV and Γ. They were interpolated to 4×4×4 wavevectors, with the long-ranged forces of the Born charges. A mode's diffusivity sums its couplings to the others by the heat flux, and we gave that sum's delta function a Gaussian's standard deviation of 1.3 meV, which is four spacings of the lower half of the modes. The modes have Bose–Einstein statistics, and the structure is frozen at every temperature. Anharmonicity, the long free paths of sound waves, any electrons' heat and a film's interfaces are left out.", "known_error": "It usually reads low, and it failed its check on films. For about 55 bulk oxide glasses at room temperature, it gave a median 0.8 of the measured value, and 0.65 to 1.1 for eight in ten. About a quarter of those were measured as diffusivities, which we multiplied by our own heat capacities. For 19 oxide and nitride films the median was 0.8 too, but that range was 0.5 to 1.6, and it predicted the changes between one laboratory's films no better than assuming none. In–Zn and In–Ga–Zn oxides read 0.45 to 0.75, and no oxide of Hf or Zr could be checked. Other temperatures are nearly unchecked, and the cold values can be much lower still, as Si₃N₄'s was at 100 K.", "at_300_k_w_per_m_k": 0.961, "along_x_y_and_z_at_300_k_w_per_m_k": [0.914, 1.02, 0.944], "by_temperature_w_per_m_k": {"100 K": 0.485, "150 K": 0.68, "200 K": 0.81, "250 K": 0.899, "300 K": 0.961, "400 K": 1.04, "500 K": 1.08, "600 K": 1.11}}, "dielectric_response": {"method": "Perturbation theory in r²SCAN+rVV10 by our DFT code, on a shifted 2×2×2 mesh, with the ions' part from the harmonic modes at Γ. One soft mode can dominate that part in a cell.", "known_error": "These weren't themselves checked against measurements. In 356 oxide cells both constants were a median 2% above those of a method in VASP, whose static constant erred by about 25% against measured oxides. That one was 1.6 to 1.8 times too high for five of nine films with much La or Zr, and only 0.4 to 0.6 of the four highest measured constants, those of Nb₂O₅, SrTa₂O₆, LaLuO₃ and a bismuth borate.", "electronic_dielectric_constant": 3.25, "static_dielectric_constant": 10.0, "mean_born_charges_e": {"Al": 2.5, "B": 1.54, "Ca": 2.35, "N": -2.2, "O": -1.94}}, "notes_on_the_results": {"caution": ["In this cell, as last relaxed in r²SCAN+rVV10 by our DFT code, boron has only two neighbours within 2 Å at 4 of 8 sites. The learned potential's fast quench often leaves such atoms, which a real glass needn't have. In r²SCAN+rVV10, cells with them typically have a harmonic mode at 1,800 to 2,100 cm⁻¹, which cells without them lack."]}, "run_times": ["r²SCAN+rVV10 relaxation, perturbation theory with a field and Allen–Feldman sums in our DFT code (102 atoms): 397 s on 16 vCPUs (AMD EPYC)."]}